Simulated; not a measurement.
{"title": "The residual resistivity of W (bcc) with F on sites of W, 6.0 for each 100 of all its sites", "composition, at.%": {"W": 94.0, "F": 6.0}, "the perfect crystal": "W (bcc), Im-3m (229)", "series": ["The residual resistivity of W (bcc) with F on sites of W", "The residual resistivity of W (bcc) with defects, about 6 for each 100 of all the crystal's sites", "The residual resistivity of metals with F on sites of the host, about 6 for each 100 of all the crystal's sites"], "method": "The Kubo–Greenwood formula, summed by our own script on the levels and velocities of plane-wave PAW DFT in VASP 6.6.1, in r²SCAN, PBEsol and LDA, all on structures that PBEsol relaxed at 520 eV on 2×2×2 k-points. Each method has one self-consistent run on each cell, on 8 other inequivalent k-points, at 400 eV, with a Gaussian smearing of 0.1 eV and the PBE PAW datasets F and W. The runs have no spin, and no moments were tried. A periodic cell conducts perfectly by itself, so each one's conductivity, as a mean over directions, was summed with an added scattering rate η of 0.1 to 0.5 eV (a Lorentzian's half width), and fitted to 1/(ρ + aη) + cη. The result is the cells' mean ρ, and the extrapolation is our own. The atoms are at rest, so it leaves out phonons, as well as grain boundaries, surfaces, spin–orbit coupling and localisation beyond the cell.", "structures found by": "Three supercells of different shapes each had 200 W sites. In each, 12 random W atoms were replaced by F. Each cell was shaken and relaxed on the learned potential PET-MAD, and PBEsol then relaxed its atoms and its cell. The disorder is frozen in, and wasn't annealed. We didn't calculate whether the crystal would hold so much, or would hold it in this form, so a real film may instead have other defects, clusters or a second phase.", "our tests": "We compared about 680 of our results with about 3 defects for each 100 sites, in PBEsol, with the dilute limit by another method and program, which they needn't match exactly. In hosts with ample carriers, about 530 defects with no spin gave a median of 0.99 times that limit, with four fifths between 0.78 and 1.22 times, and all between 0.3 and 2.5. Another 70 weak scatterers, whose limit is under 5 µΩ·cm, gave 0.8 to 2.3 times, and 34 that were run with spin 0.2 to 1.9. In semimetals and other hosts with few carriers, 46 gave 0.1 to 3.3 times. That leaves out the cases that we call unresolved and ten whose guests lay in another place, and no larger amount was compared. The functionals share these errors, so their spread is no bound on them.", "lab check": "This method narrowly passed its lab check on crystals. r²SCAN (or PBEsol, for three with moments) was off by a factor of 1.32 on average, where our limit for passing is 1.35, against the measured residual resistivities of 21 crystals with 2 to 26% of vacancies or solutes. It gave 0.6 to 1.3 times the measured value, but 3.5 times for one nitride whose perfect crystal is unstable. It put in the right order all ten pairs that differ only in amount, and whose measured values differ by over 20%. None had interstitials or exchanged atoms, and none was of NiAl, TiN, Ru, Mo, Rh or Ir.", "doubts": ["Spin–orbit coupling, which these values lack, raised the resistivity of a lone defect of their sort by 18% in our other runs.", "Some of these results are doubtful; see the notes after them."], "results": {"r²SCAN": {"the residual resistivity, in µΩ·cm": 74.7, "the same from each cell alone, µΩ·cm": [68.0, 76.7, 79.5], "the same from η of 0.2 to 0.6 eV, µΩ·cm": 76.0, "the same for the perfect crystal, which should give zero, µΩ·cm": 0.1, "states at the Fermi level, per eV and atom": 0.44, "the perfect crystal's states there": 0.4}, "PBEsol": {"the residual resistivity, in µΩ·cm": 69.9, "the same from each cell alone, µΩ·cm": [63.0, 71.8, 74.8], "the same from η of 0.2 to 0.6 eV, µΩ·cm": 71.1, "the same for the perfect crystal, which should give zero, µΩ·cm": 0.1, "states at the Fermi level, per eV and atom": 0.48, "the perfect crystal's states there": 0.44}, "LDA": {"the residual resistivity, in µΩ·cm": 67.0, "the same from each cell alone, µΩ·cm": [60.3, 68.7, 72.0], "the same from η of 0.2 to 0.6 eV, µΩ·cm": 68.1, "the same for the perfect crystal, which should give zero, µΩ·cm": 0.1, "states at the Fermi level, per eV and atom": 0.49, "the perfect crystal's states there": 0.45}}, "the methods' range, as % of their mean": 11, "the resistivity over the number of defects for each 100 of all the sites, µΩ·cm": {"r²SCAN": 12, "PBEsol": 12, "LDA": 11}, "each element's rough share of the states at the Fermi level within the atoms' spheres, in r²SCAN, %": {"W": 99, "F": 1}, "the relaxed cells, in PBEsol": {"density, g/cm³": 18.7, "the perfect crystal's density, g/cm³": 19.7, "swelling over the perfect crystal with as many sites, % by volume (unsure by 0.5 points or more)": -0.7, "the largest principal strain of any cell against the perfect crystal, at equal volumes, % (unsure by up to 2 points)": 0.1, "rms move of the atoms from their sites, Å": 0.27, "shortest and typical distance from an atom of the first element to the nearest of the second, Å": {"F–F": [2.16, 2.49], "F–W": [2.03, 2.17], "W–W": [2.46, 2.68]}}, "the first cell": {"vectors, Å": [[-3.132, -6.278, -12.551], [3.135, -12.54, 6.267], [-14.094, -1.562, 4.704]], "atoms, Å": [["F", -3.76, -17.21, -4.54], ["F", -10.0, -4.7, -4.77], ["F", -0.45, -14.13, -1.62], ["F", -1.1, -12.69, -0.09], ["F", -10.46, -9.5, -0.1], ["F", -9.36, -7.51, 0.01], ["F", -9.54, -11.62, 6.24], ["F", -0.51, -4.58, -1.63], ["F", 0.03, -9.46, 2.18], ["F", -4.6, -8.76, 4.89], ["F", -1.61, -4.72, 0.35], ["F", -11.83, -4.81, 4.62], ["W", -9.4, -18.81, -3.15], ["W", -7.77, -17.24, -4.71], ["W", -6.22, -15.65, -6.25], ["W", -6.25, -18.82, -3.15], ["W", -3.17, -15.63, -6.35], ["W", -1.59, -14.12, -7.87], ["W", -1.52, -17.23, -4.7], ["W", -14.1, -14.1, -4.7], ["W", -12.55, -12.54, -6.27], ["W", -14.1, -17.22, -1.57], ["W", -12.52, -15.68, -3.13], ["W", -10.97, -14.1, -4.71], ["W", -9.38, -12.56, -6.28], ["W", -7.84, -11.01, -7.85], ["W", -6.25, -9.43, -9.43], ["W", -4.74, -7.81, -10.95], ["W", -12.53, -18.78, 0.0], ["W", -10.96, -17.25, -1.54], ["W", -9.4, -15.68, -3.15], ["W", -7.83, -14.08, -4.68], ["W", -6.26, -12.56, -6.3], ["W", -4.7, -10.95, -7.87], ["W", -3.13, -9.4, -9.43], ["W", -7.84, -17.25, -1.6], ["W", -6.23, -15.67, -3.15], ["W", -4.72, -14.09, -4.71], ["W", -3.13, -12.52, -6.29], ["W", -1.57, -10.96, -7.85], ["W", -4.75, -17.25, -1.53], ["W", -3.16, -15.64, -3.12], ["W", -1.6, -14.11, -4.71], ["W", -0.05, -15.69, -3.15], ["W", -15.68, -9.36, -6.26], ["W", -14.08, -7.83, -7.82], ["W", -14.08, -10.95, -4.69], ["W", -12.56, -9.43, -6.29], ["W", -10.97, -7.84, -7.85], ["W", -14.1, -14.1, -1.58], ["W", -12.52, -12.53, -3.12], ["W", -10.96, -10.98, -4.72], ["W", -9.4, -9.42, -6.29], ["W", -7.84, -7.85, -7.85], ["W", -6.33, -6.28, -9.37], ["W", -12.54, -15.67, 0.0], ["W", -10.95, -14.13, -1.56], ["W", -9.4, -12.54, -3.13], ["W", -7.83, -10.98, -4.72], ["W", -6.27, -9.41, -6.27], ["W", -4.71, -7.84, -7.85], ["W", -3.13, -6.26, -9.41], ["W", -10.94, -17.23, 1.58], ["W", -9.37, -15.68, 0.01], ["W", -7.81, -14.12, -1.57], ["W", -6.27, -12.52, -3.12], ["W", -4.7, -10.98, -4.71], ["W", -3.13, -9.4, -6.26], ["W", -1.57, -7.84, -7.84], ["W", -6.3, -15.64, -0.01], ["W", -4.67, -14.11, -1.57], ["W", -3.11, -12.56, -3.13], ["W", -1.57, -10.98, -4.7], ["W", -3.1, -15.66, 0.0], ["W", -0.02, -12.52, -3.17], ["W", -0.01, -15.69, 0.01], ["W", -14.09, -7.83, -4.7], ["W", -12.5, -6.26, -6.26], ["W", -14.09, -10.96, -1.56], ["W", -12.5, -9.39, -3.11], ["W", -11.0, -7.86, -4.73], ["W", -9.44, -6.3, -6.28], ["W", -12.52, -12.53, 0.01], ["W", -10.92, -11.02, -1.6], ["W", -9.37, -9.42, -3.17], ["W", -7.84, -7.83, -4.72], ["W", -6.27, -6.28, -6.25], ["W", -4.74, -4.71, -7.84], ["W", -12.41, -15.64, 3.16], ["W", -10.96, -14.12, 1.57], ["W", -9.38, -12.54, 0.0], ["W", -7.85, -10.96, -1.55], ["W", -6.27, -9.39, -3.13], ["W", -4.7, -7.83, -4.69], ["W", -3.14, -6.26, -6.28], ["W", -9.33, -15.69, 3.15], ["W", -7.84, -14.09, 1.57], ["W", -6.28, -12.52, 0.0], ["W", -4.7, -10.97, -1.56], ["W", -3.13, -9.41, -3.12], ["W", -1.58, -7.83, -4.69], ["W", -6.3, -15.63, 3.19], ["W", -4.71, -14.1, 1.57], ["W", -3.21, -12.53, 0.01], ["W", -1.55, -10.96, -1.55], ["W", -0.01, -9.41, -3.13], ["W", -1.53, -14.11, 1.58], ["W", 1.55, -14.1, 1.57], ["W", -15.67, -6.25, -3.14], ["W", -14.09, -7.82, -1.58], ["W", -12.51, -6.26, -3.13], ["W", -12.61, -9.37, 0.03], ["W", -10.91, -7.75, -1.63], ["W", -9.44, -6.27, -3.12], ["W", -7.76, -4.68, -4.71], ["W", -12.54, -12.54, 3.15], ["W", -10.95, -11.01, 1.61], ["W", -7.85, -7.8, -1.59], ["W", -6.29, -6.27, -3.12], ["W", -4.69, -4.69, -4.7], ["W", -10.99, -14.09, 4.72], ["W", -9.4, -12.55, 3.13], ["W", -7.86, -10.94, 1.55], ["W", -6.29, -9.4, 0.0], ["W", -4.68, -7.83, -1.55], ["W", -3.12, -6.25, -3.12], ["W", -1.59, -4.69, -4.72], ["W", -9.39, -15.63, 6.29], ["W", -7.85, -14.07, 4.73], ["W", -6.28, -12.52, 3.14], ["W", -4.72, -10.96, 1.57], ["W", -3.13, -9.41, 0.02], ["W", -1.58, -7.84, -1.55], ["W", -4.69, -14.1, 4.71], ["W", -3.13, -12.54, 3.14], ["W", -1.63, -10.92, 1.68], ["W", 0.0, -9.41, -0.05], ["W", -1.57, -14.13, 4.72], ["W", -0.01, -12.54, 3.17], ["W", 1.51, -11.07, 1.6], ["W", -14.09, -4.68, -1.57], ["W", -14.15, -7.84, 1.55], ["W", -12.55, -6.24, 0.02], ["W", -10.97, -4.71, -1.53], ["W", -12.53, -9.39, 3.14], ["W", -10.97, -7.77, 1.67], ["W", -7.86, -4.7, -1.56], ["W", -6.26, -3.14, -3.12], ["W", -11.03, -11.02, 4.72], ["W", -9.4, -9.44, 3.18], ["W", -7.85, -7.81, 1.6], ["W", -6.28, -6.25, 0.0], ["W", -4.68, -4.7, -1.56], ["W", -3.12, -3.12, -3.12], ["W", -10.97, -14.07, 7.83], ["W", -7.79, -10.98, 4.7], ["W", -6.33, -9.38, 3.11], ["W", -4.71, -7.82, 1.56], ["W", -3.12, -6.28, 0.04], ["W", -7.85, -14.09, 7.85], ["W", -6.25, -12.55, 6.29], ["W", -4.7, -11.02, 4.71], ["W", -3.12, -9.36, 3.14], ["W", -1.61, -7.79, 1.63], ["W", 0.03, -6.35, 0.08], ["W", -3.1, -12.52, 6.29], ["W", -1.59, -10.94, 4.72], ["W", -0.05, -12.54, 6.24], ["W", 1.55, -10.94, 4.7], ["W", -14.14, -4.66, 1.55], ["W", -12.37, -6.32, 3.09], ["W", -10.93, -4.69, 1.55], ["W", -9.4, -3.14, 0.01], ["W", -12.5, -9.35, 6.3], ["W", -10.93, -7.87, 4.76], ["W", -9.4, -6.23, 3.16], ["W", -7.85, -4.73, 1.57], ["W", -6.29, -3.15, 0.01], ["W", -10.97, -11.0, 7.89], ["W", -9.38, -9.37, 6.29], ["W", -7.83, -7.82, 4.72], ["W", -6.26, -6.31, 3.15], ["W", -4.71, -4.71, 1.59], ["W", -3.13, -3.15, 0.03], ["W", -1.6, -1.5, -1.55], ["W", -9.38, -12.55, 9.43], ["W", -7.78, -10.96, 7.89], ["W", -6.28, -9.37, 6.3], ["W", -3.12, -6.25, 3.13], ["W", -0.18, -2.98, 0.08], ["W", -1.53, -7.79, 4.68], ["W", -0.01, -6.21, 3.12], ["W", -12.52, -3.13, 3.15], ["W", -12.49, -6.22, 6.27], ["W", -9.42, -3.13, 3.14], ["W", -7.83, -1.57, 1.58], ["W", -7.86, -4.7, 4.71], ["W", -6.28, -3.16, 3.14], ["W", -4.71, -1.59, 1.56], ["W", 0.0, -18.77, -6.28]]}, "notes_on_the_results": {"doubts": ["In the relaxation up to 12 of a cell's atoms on sites moved by over 0.6 Å, so many of its defects may have changed their form, and the name says only how they began."]}, "run_times": ["relaxations with the learned potential PET-MAD, and not DFT, 4 runs (200 atoms): 24 to 1,213 s each on 4 vCPUs (AMD EPYC).", "PBEsol relaxation, in VASP, 8 runs (200 atoms): 775 to 7,073 s each on 32 vCPUs (AMD EPYC, Intel Xeon).", "r²SCAN single point with optical matrix elements, in VASP, 6 runs (200 atoms): 1,446 to 3,659 s each on 32 vCPUs (AMD EPYC, Intel Xeon).", "PBEsol single point with optical matrix elements, in VASP, 6 runs (200 atoms): 1,070 to 2,119 s each on 32 vCPUs (AMD EPYC, Intel Xeon).", "LDA single point with optical matrix elements, in VASP, 6 runs (200 atoms): 814 to 2,833 s each on 32 vCPUs (AMD EPYC, Intel Xeon)."]}